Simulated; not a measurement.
{"material": "amorphous La₀.₈Al₀.₂O₀.₉₁N₀.₃₉ on monolayer WS₂", "family": "amorphous insulators on monolayer channels", "design": {"channel": "WS2", "host": "La", "guest": "Al", "share": 0.2, "nitrogen": 0.3}, "what": "band alignment of amorphous La₀.₈Al₀.₂O₀.₉₁N₀.₃₉ and monolayer WS₂, as the mean of 16 stacks", "method": "A stack is periodic, with one perfect trigonal prismatic sheet of 12 formula units between the two faces of a film of the insulator. The film was melted and quenched alone by the learned potential PET-MAD, with every mass set to 25 u, and four hydrogens on each face, which extra anions balance (two H₂O in an oxide). Restraints kept it within 21 Å, the anions apart, and each hydrogen on an anion near its face. That potential, with D3's dispersion, laid the sheet on the film and set the stack's height. Then r²SCAN+rVV10 relaxed its atoms for up to about eight steps at Γ, and r²SCAN at one other k-point lined up the sheet and the film's middle by the potentials at their atoms. The insulator's edges are medians over 6 cells of the glass alone, which PET-MAD quenched and r²SCAN relaxed. They are from PBE0 with 1/ε∞ of exact exchange, in one snapshot of PET-MAD's zero-point and 300 K vibrations. The sheet is cut from the 2H crystal, as r²SCAN+rVV10 relaxes that. Its edges are the free sheet's in HSE06, each moved as spin–orbit coupling moves r²SCAN's. The code is our DFT code, but for the crystal, the spin–orbit shifts and the glass's ε∞, which are VASP's. The optical permittivity is from r²SCAN in VASP.", "check_against_measurements": {"summary": "This method failed its check, against 20 barriers for holes by photoemission on MoS₂ and WS₂ of one or more layers. A change of insulator was 1.31 eV off (root mean square), where 0.5 was allowed and predicting no change gives 1.28. The values were 1.0 eV off, and the worst, one each of TiO₂ and ZnO, 2.5 eV. Three changes of channel on silica were 0.95 eV off, against 0.57. Six conduction edges by internal photoemission were from 0.4 eV too low to 1.4 eV too high. These figures are from before hydrogen was tethered to the anions in the melt. The channel's gap, which the barrier for electrons subtracts, is unchecked, as are the density, the permittivity and the bonds.", "properties": {}}, "caveats": ["The barriers rest on the dipoles of the film's faces, which the potential and the assumed amount of hydrogen set, and the standard errors leave that out. The potential feels no long-range field, and nothing keeps a film unpolarised. So a stack's barriers are for the film's middle, between faces whose own can differ by 2 eV. An insulator that is grown on a sheet may meet it quite differently, and its screening of the sheet's gap isn't included.", "A stack has a gap if r²SCAN gives it over 0.3 eV at its one k-point. The others are averaged in, and the mean is unsound if they are the majority.", "By our own rule, a cell is partly crystallised if its cations' strongest Bragg peak is over half a perfect crystal's. Glassy ones have 0.15 to 0.4 of it, and some lie between.", "The hybrid's gaps of these glasses can miss those of real films by about 2 eV either way. Silica's is 9.9 eV against a measured 8.9 (Afanas'ev and Stesmans, 2000).", "The quick quench leaves defects in some films, such as molecules of water, or silicon with under four anions."], "percent_of_stacks_with_a_gap": 6.25, "channel_gap_ev": 2.09, "values": {"electron_barrier_ev": null, "hole_barrier_ev": null, "insulator_gap_ev": 3.393, "density_g_cm3": 5.665, "optical_permittivity": 4.818}, "standard_errors_of_sampling": {"electron_barrier_ev": 0.094, "hole_barrier_ev": 0.047, "insulator_gap_ev": 0.076, "density_g_cm3": 0.029, "optical_permittivity": 0.024}, "standard_deviation_between_stacks_ev": 0.18, "with_the_glass_edges_from": {"r2scan": {"electron_barrier_ev": null, "hole_barrier_ev": null}, "hse06": {"electron_barrier_ev": null, "hole_barrier_ev": null}, "dielectric_dependent_pbe0_at_rest": {"electron_barrier_ev": null, "hole_barrier_ev": null}}, "partly_crystallised_but_counted_with_the_rest": {"stacks": "0 of 16", "cells_of_the_glass": "0 of 6"}, "estimate_for_four_sheets": {"how": "No such stack was calculated. Four free sheets' edges are placed by the potentials at their outermost sheet's atoms, in the monolayer's line-up. They are from a 6×6 k-mesh, which can widen the gap by about 0.1 eV.", "electron_barrier_ev": null, "hole_barrier_ev": null, "channel_gap_ev": 1.674}, "definitions": "The barrier for holes is the channel's valence edge less the insulator's, and that for electrons is the insulator's conduction edge less the channel's. By our own rule, the glass's valence edge passes over one filled level for every 20 anions, which in oxides usually puts it 0.2 to 0.7 eV under the highest, and with nitrogen can put it further. Its conduction edge passes over up to as many empty levels that are spread over fewer than ten atoms.", "notes_on_the_results": {"why_null": "Most of this design's stacks have no gap, so charge can cross their interfaces and pin the line-up. The mean barriers are left null, as are those of each stack with no gap."}, "run_times": ["r²SCAN and HSE06 on the channel in our DFT code, 2 runs (3 to 12 atoms): 22 to 28 s each on 16 vCPUs (AMD EPYC, Intel Xeon).", "melt, quench and vibrations of the glass with PET-MAD, 6 runs (92 atoms): 1,746 to 2,002 s each on 4 vCPUs (AMD EPYC).", "r²SCAN relaxation of the glass in our DFT code, 6 runs (92 atoms): 247 to 709 s each on 16 vCPUs (AMD EPYC, Intel Xeon).", "levels of the glass in our DFT code, once with HSE06 and twice with dielectric-dependent PBE0, 6 runs (92 atoms): 242 to 425 s each on 16 vCPUs (AMD EPYC).", "melt and quench of the film with PET-MAD, 16 runs (115 atoms): 1,530 to 2,993 s each on 4 vCPUs (AMD EPYC).", "relaxation of the sheet on the film with PET-MAD and D3, 16 runs (151 atoms): 333 to 704 s each on 4 vCPUs (AMD EPYC).", "r²SCAN+rVV10 relaxation of the stack in our DFT code, 16 runs (151 atoms): 85 to 222 s each on 16 vCPUs (AMD EPYC)."]}